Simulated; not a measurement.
{"formula": "Ba3GaSb2O9", "space_group": "P-3m1", "property": "plasma frequency and Fermi velocity", "method": {"name": "r²SCAN", "program": "The DFT code and BoltzTraP2 26.3.1", "known_error": "In our tests on 28 metals, its plasma frequencies missed the measured ones by 13% in the median and were mostly too high, most of all in the magnets Fe and FeSn, at 1.7 and 2.6 times the measured."}, "notes": ["BoltzTraP2 interpolated the bands from 131 irreducible k-points. The sums over the Fermi surface are at 300 K, without spin–orbit coupling. The plasma frequency is Drude's, unscreened. All electrons are taken to have one mean free path λ, which isn't calculated. Correlations that make electrons heavier are left out."], "caution": "The crystal's structure or ground state is in some doubt; see the notes after the results.", "structure": {"cell": {"a": 5.796, "c": 7.112}, "sites": [["Ba", "1a", 0, 0, 0], ["Ba", "2d", "1/3", "2/3", 0.3374], ["Ga", "1b", 0, 0, 0.5], ["Sb", "2d", "1/3", "2/3", 0.8238], ["O", "3e", 0.5, 0, 0], ["O", "6i", 0.1657, 0.8343, 0.6659]], "relaxed_in": "r²SCAN", "starting_structure": "a calculated one from the Alexandria database"}, "values": {"plasma_frequency_eV": 2.91, "rms_fermi_velocity_1e5_m_per_s": 9.5, "resistivity_times_mean_free_path_1e-16_ohm_m2": 55.2, "lowest_plasma_frequency_eV": 1.85, "highest_plasma_frequency_eV": 3.31, "resistivity_times_mean_free_path_along_best_axis_1e-16_ohm_m2": 42.6, "resistivity_times_mean_free_path_along_worst_axis_1e-16_ohm_m2": 135}, "ground_state": {"method": "r²SCAN", "program": "dft", "energy_above_hull_meV_per_atom": 30, "magnetic_order": "none"}, "notes_on_the_results": {"notes": ["The plasma frequency is 3.31 eV in the ab plane and 1.85 along c, with a root mean square of 2.91. On their own k-mesh, these sums have 0.050 states per eV and atom at the Fermi level.", "The resistivity times λ is 42.6 × 10⁻¹⁶ Ω m² in the ab plane and 135 along c, with a harmonic mean of 55.2.", "The remaining notes are on the crystal's structure and ground state.", "By the formula's charges, its Sb has a partly filled s shell, so in the real crystal those ions may split into two valences and open a gap. In our tests BaBiO₃, SrBiO₃ and BiO₂ were metals with one Bi site, but had gaps in lower forms with two."]}, "run_times": {"this_property": ["r²SCAN single point with band energies, 3 runs (15 atoms, 288 k-points): from 12 s (bands at 131 k-points) to 25 s (bands at 320 k-points) on 16 vCPUs (AMD EPYC), summing to 51 s.", "BoltzTraP2, band interpolation and Boltzmann transport, 2 runs (15 atoms, 2 bands): 4 s (131 irreducible k-points) and 5 s (55 irreducible k-points) on 4 vCPUs (AMD EPYC).", "Together these used 14 vCPU-minutes."]}}